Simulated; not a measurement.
{"material": "amorphous Mg₀.₅Si₀.₅O₁.₀₉N₀.₂₇ on GaN", "family": "amorphous insulators on GaN and silicon carbide", "design": {"channel": "GaN", "host": "Mg", "guest": "Si", "share": 0.5, "nitrogen": 0.2}, "what": "one periodic stack of amorphous Mg₀.₅Si₀.₅O₁.₀₉N₀.₂₇ and GaN(0001), with two interfaces", "formula": "Ga120Mg28H18N136O69Si28", "method": "Quenched from the melt with the learned potential PET-MAD, and partly relaxed in r²SCAN with the channel's inner planes held. The barriers use this stack's line-up, HSE06 edges for the channel, and dielectric-dependent PBE0 edges for the vibrating glass. The channel is two mirrored halves, whose backs are capped with hydrogen and face each other across a gap.", "check_against_measurements": {"summary": "Barriers for holes were compared with 18 photoemission values from three groups, mostly of simple oxides on GaN. A change of insulator within one group's values was 0.63 eV off, against 1.03 eV for predicting no change, but among the metal oxides alone it was hardly better than predicting no change. Barriers for electrons failed the same check (1.6 eV off, no better than no change), and oxynitrides, the interface's own dipole and the other properties are unchecked.", "properties": {"barrier for holes": {"bar": "missed, with an error in a change of 0.63 eV, where 0.5 was allowed and predicting no change gives 1.03", "least_change_taken_as_resolved": "0.65 eV"}}, "failed": {"barrier for electrons": "an error in a change of 1.63 eV, against a bar of 0.50 and 1.60 for predicting no change"}}, "known_limit": "Against 12 measured cases on GaN and SiC, ten of this method's conduction edges were within about 0.8 eV, as often high as low. MgO's was about 3 eV too low, and that of an oxide of Al and Ti 1.5 eV too high. So a change in the barrier for electrons between insulators was no better than predicting none.", "caveats": ["By our own rule, a cell is partly crystallised if its cations' strongest Bragg peak is over half a perfect crystal's. Glassy ones have 0.15 to 0.4 of it, and some lie between.", "The hybrid's gaps of these glasses can miss those of real films by about 2 eV either way. Silica's is 9.9 eV against a measured 8.9 (Afanas'ev and Stesmans, 2000), and MgO's barriers on GaN are 2.3 eV for holes and 0.1 for electrons, against a measured 1.2 and 2.8 (Supardan and colleagues, 2019)."], "why_null": "On GaN, this method put the conduction edge about 3 eV too low for MgO, and 1.5 eV too high for an oxide of Al and Ti, so it gives no barrier for electrons for insulators like those.", "against_photoemission": "This very pair wasn't compared. In the check's MgO on GaN, the insulator's conduction edge over the channel's valence edge is 2.91 eV below one group's measured value, and the barrier for holes is 1.12 eV above one group's measured value. In the check's SiO₂ on GaN, the barrier for holes is within 0.1 eV of the median of 2 series of measurements (whose values span 1.2 eV). Nitrogen moves the valence edge, and this design may miss by another amount.", "quench_ps": 13.8, "partly_crystallised": false, "strongest_bragg_peak_of_the_cations": 0.242, "barriers_ev": {"electrons": null, "holes": 0.256}, "r2scan_gap_at_one_k_point_ev": 1.073, "largest_force_left_ev_angstrom": 0.056, "structure_from_learned_potential": {"lattice_angstrom": [[9.567, 5.524, 0.0], [-9.567, 5.524, 0.0], [0.0, 0.0, 47.14]], "sites_fractional": [["Ga", 0.0001, 0.5016, 0.5924], ["Ga", 0.1672, 0.8324, 0.5973], ["Ga", 0.0004, 0.0023, 0.5979], ["Ga", 0.1691, 0.3306, 0.5966], ["Ga", 0.3331, 0.6653, 0.593], ["Ga", 0.3287, 0.1648, 0.5956], ["Ga", 0.5046, 0.5055, 0.5944], ["Ga", 0.6711, 0.8364, 0.5937], ["Ga", 0.4985, 0.0015, 0.5931], ["Ga", 0.6678, 0.3345, 0.5943], ["Ga", 0.8334, 0.669, 0.5959], ["Ga", 0.8335, 0.1663, 0.5923], ["N", 0.1672, 0.6684, 0.5807], ["N", 0.3307, 0.999, 0.582], ["N", 0.1659, 0.166, 0.5809], ["N", 0.3347, 0.4987, 0.5816], ["N", 0.5008, 0.8347, 0.5821], ["N", 0.4995, 0.3335, 0.5833], ["N", 0.6682, 0.6683, 0.5802], ["N", 0.8362, 0.0022, 0.581], ["N", 0.6662, 0.168, 0.5804], ["N", 0.8325, 0.5007, 0.5815], ["N", 0.0021, 0.8345, 0.5827], ["N", 0.0027, 0.3346, 0.5818], ["Ga", 0.1669, 0.668, 0.5395], ["Ga", 0.3318, 0.9995, 0.5402], ["Ga", 0.1659, 0.1661, 0.5403], ["Ga", 0.3331, 0.4989, 0.54], ["Ga", 0.5005, 0.8335, 0.5398], ["Ga", 0.4993, 0.333, 0.5404], ["Ga", 0.6672, 0.6667, 0.5395], ["Ga", 0.8348, 0.9999, 0.5397], ["Ga", 0.6667, 0.1671, 0.5392], ["Ga", 0.833, 0.5007, 0.5398], ["Ga", 0.0006, 0.8341, 0.5411], ["Ga", 0.0014, 0.3336, 0.5399], ["N", 0.0, 0.5, 0.5265], ["N", 0.1667, 0.8333, 0.5265], ["N", 0.0, 0.0, 0.5265], ["N", 0.1667, 0.3333, 0.5265], ["N", 0.3333, 0.6667, 0.5265], ["N", 0.3333, 0.1667, 0.5265], ["N", 0.5, 0.5, 0.5265], ["N", 0.6667, 0.8333, 0.5265], ["N", 0.5, 0.0, 0.5265], ["N", 0.6667, 0.3333, 0.5265], ["N", 0.8333, 0.6667, 0.5265], ["N", 0.8333, 0.1667, 0.5265], ["Ga", 0.0, 0.5, 0.485], ["Ga", 0.1667, 0.8333, 0.485], ["Ga", 0.0, 0.0, 0.485], ["Ga", 0.1667, 0.3333, 0.485], ["Ga", 0.3333, 0.6667, 0.485], ["Ga", 0.3333, 0.1667, 0.485], ["Ga", 0.5, 0.5, 0.485], ["Ga", 0.6667, 0.8333, 0.485], ["Ga", 0.5, 0.0, 0.485], ["Ga", 0.6667, 0.3333, 0.485], ["Ga", 0.8333, 0.6667, 0.485], ["Ga", 0.8333, 0.1667, 0.485], ["N", 0.1667, 0.6667, 0.4714], ["N", 0.3333, 1.0, 0.4714], ["N", 0.1667, 0.1667, 0.4714], ["N", 0.3333, 0.5, 0.4714], ["N", 0.5, 0.8333, 0.4714], ["N", 0.5, 0.3333, 0.4714], ["N", 0.6667, 0.6667, 0.4714], ["N", 0.8333, 1.0, 0.4714], ["N", 0.6667, 0.1667, 0.4714], ["N", 0.8333, 0.5, 0.4714], ["N", 0.0, 0.8333, 0.4714], ["N", 1.0, 0.3333, 0.4714], ["Ga", 0.1667, 0.6667, 0.4299], ["Ga", 0.3333, 1.0, 0.4299], ["Ga", 0.1667, 0.1667, 0.4299], ["Ga", 0.3333, 0.5, 0.4299], ["Ga", 0.5, 0.8333, 0.4299], ["Ga", 0.5, 0.3333, 0.4299], ["Ga", 0.6667, 0.6667, 0.4299], ["Ga", 0.8333, 1.0, 0.4299], ["Ga", 0.6667, 0.1667, 0.4299], ["Ga", 0.8333, 0.5, 0.4299], ["Ga", 0.0, 0.8333, 0.4299], ["Ga", 1.0, 0.3333, 0.4299], ["N", 0.0, 0.5, 0.4163], ["N", 0.1667, 0.8333, 0.4163], ["N", 0.0, 0.0, 0.4163], ["N", 0.1667, 0.3333, 0.4163], ["N", 0.3333, 0.6667, 0.4163], ["N", 0.3333, 0.1667, 0.4163], ["N", 0.5, 0.5, 0.4163], ["N", 0.6667, 0.8333, 0.4163], ["N", 0.5, 0.0, 0.4163], ["N", 0.6667, 0.3333, 0.4163], ["N", 0.8333, 0.6667, 0.4163], ["N", 0.8333, 0.1667, 0.4163], ["Ga", 0.0, 0.5, 0.3748], ["Ga", 0.1667, 0.8333, 0.3748], ["Ga", 0.0, 0.0, 0.3748], ["Ga", 0.1667, 0.3333, 0.3748], ["Ga", 0.3333, 0.6667, 0.3748], ["Ga", 0.3333, 0.1667, 0.3748], ["Ga", 0.5, 0.5, 0.3748], ["Ga", 0.6667, 0.8333, 0.3748], ["Ga", 0.5, 0.0, 0.3748], ["Ga", 0.6667, 0.3333, 0.3748], ["Ga", 0.8333, 0.6667, 0.3748], ["Ga", 0.8333, 0.1667, 0.3748], ["N", 0.1667, 0.6667, 0.3612], ["N", 0.3333, 1.0, 0.3612], ["N", 0.1667, 0.1667, 0.3612], ["N", 0.3333, 0.5, 0.3612], ["N", 0.5, 0.8333, 0.3612], ["N", 0.5, 0.3333, 0.3612], ["N", 0.6667, 0.6667, 0.3612], ["N", 0.8333, 1.0, 0.3612], ["N", 0.6667, 0.1667, 0.3612], ["N", 0.8333, 0.5, 0.3612], ["N", 0.0, 0.8333, 0.3612], ["N", 1.0, 0.3333, 0.3612], ["H", 0.3333, 1.0, 0.3396], ["H", 0.1667, 0.1667, 0.3396], ["H", 0.3333, 0.5, 0.3396], ["H", 0.5, 0.8333, 0.3396], ["H", 0.6667, 0.6667, 0.3396], ["H", 0.6667, 0.1667, 0.3396], ["H", 0.8333, 0.5, 0.3396], ["H", 0.0, 0.8333, 0.3396], ["H", 1.0, 0.3333, 0.3396], ["Ga", 0.9961, 0.4971, 0.0029], ["Ga", 0.1642, 0.8315, 0.0018], ["Ga", 0.0007, 0.0008, 1.0], ["Ga", 0.1648, 0.3273, 0.9983], ["Ga", 0.3295, 0.6671, 0.9997], ["Ga", 0.3302, 0.165, 0.001], ["Ga", 0.496, 0.4984, 0.9988], ["Ga", 0.6635, 0.8411, 0.9979], ["Ga", 0.4929, 0.9978, 0.0036], ["Ga", 0.6617, 0.3364, 0.0003], ["Ga", 0.827, 0.6633, 0.9996], ["Ga", 0.8292, 0.1683, 0.0018], ["N", 0.1633, 0.6645, 0.0144], ["N", 0.3285, 0.9981, 0.015], ["N", 0.1635, 0.1643, 0.0147], ["N", 0.3295, 0.4991, 0.0116], ["N", 0.4971, 0.8321, 0.0142], ["N", 0.4957, 0.3334, 0.014], ["N", 0.6625, 0.6714, 0.0116], ["N", 0.8332, 0.0017, 0.0126], ["N", 0.6613, 0.1672, 0.0141], ["N", 0.8298, 0.5017, 0.015], ["N", 0.9948, 0.8301, 0.0125], ["N", 0.0, 0.3286, 0.014], ["Ga", 0.1668, 0.6665, 0.0556], ["Ga", 0.3326, 0.0002, 0.0561], ["Ga", 0.1662, 0.1667, 0.0553], ["Ga", 0.3327, 0.4995, 0.0542], ["Ga", 0.5001, 0.8324, 0.0554], ["Ga", 0.4996, 0.3335, 0.0552], ["Ga", 0.666, 0.6675, 0.0542], ["Ga", 0.8335, 0.9998, 0.0548], ["Ga", 0.6663, 0.1675, 0.0557], ["Ga", 0.8328, 0.5006, 0.0557], ["Ga", 0.9989, 0.8327, 0.0549], ["Ga", 0.001, 0.3323, 0.0554], ["N", 0.0, 0.5, 0.0687], ["N", 0.1667, 0.8333, 0.0687], ["N", 0.0, 0.0, 0.0687], ["N", 0.1667, 0.3333, 0.0687], ["N", 0.3333, 0.6667, 0.0687], ["N", 0.3333, 0.1667, 0.0687], ["N", 0.5, 0.5, 0.0687], ["N", 0.6667, 0.8333, 0.0687], ["N", 0.5, 0.0, 0.0687], ["N", 0.6667, 0.3333, 0.0687], ["N", 0.8333, 0.6667, 0.0687], ["N", 0.8333, 0.1667, 0.0687], ["Ga", 0.0, 0.5, 0.1102], ["Ga", 0.1667, 0.8333, 0.1102], ["Ga", 0.0, 0.0, 0.1102], ["Ga", 0.1667, 0.3333, 0.1102], ["Ga", 0.3333, 0.6667, 0.1102], ["Ga", 0.3333, 0.1667, 0.1102], ["Ga", 0.5, 0.5, 0.1102], ["Ga", 0.6667, 0.8333, 0.1102], ["Ga", 0.5, 0.0, 0.1102], ["Ga", 0.6667, 0.3333, 0.1102], ["Ga", 0.8333, 0.6667, 0.1102], ["Ga", 0.8333, 0.1667, 0.1102], ["N", 0.1667, 0.6667, 0.1238], ["N", 0.3333, 1.0, 0.1238], ["N", 0.1667, 0.1667, 0.1238], ["N", 0.3333, 0.5, 0.1238], ["N", 0.5, 0.8333, 0.1238], ["N", 0.5, 0.3333, 0.1238], ["N", 0.6667, 0.6667, 0.1238], ["N", 0.8333, 1.0, 0.1238], ["N", 0.6667, 0.1667, 0.1238], ["N", 0.8333, 0.5, 0.1238], ["N", 0.0, 0.8333, 0.1238], ["N", 1.0, 0.3333, 0.1238], ["Ga", 0.1667, 0.6667, 0.1653], ["Ga", 0.3333, 1.0, 0.1653], ["Ga", 0.1667, 0.1667, 0.1653], ["Ga", 0.3333, 0.5, 0.1653], ["Ga", 0.5, 0.8333, 0.1653], ["Ga", 0.5, 0.3333, 0.1653], ["Ga", 0.6667, 0.6667, 0.1653], ["Ga", 0.8333, 1.0, 0.1653], ["Ga", 0.6667, 0.1667, 0.1653], ["Ga", 0.8333, 0.5, 0.1653], ["Ga", 0.0, 0.8333, 0.1653], ["Ga", 1.0, 0.3333, 0.1653], ["N", 0.0, 0.5, 0.1789], ["N", 0.1667, 0.8333, 0.1789], ["N", 0.0, 0.0, 0.1789], ["N", 0.1667, 0.3333, 0.1789], ["N", 0.3333, 0.6667, 0.1789], ["N", 0.3333, 0.1667, 0.1789], ["N", 0.5, 0.5, 0.1789], ["N", 0.6667, 0.8333, 0.1789], ["N", 0.5, 0.0, 0.1789], ["N", 0.6667, 0.3333, 0.1789], ["N", 0.8333, 0.6667, 0.1789], ["N", 0.8333, 0.1667, 0.1789], ["Ga", 0.0, 0.5, 0.2204], ["Ga", 0.1667, 0.8333, 0.2204], ["Ga", 0.0, 0.0, 0.2204], ["Ga", 0.1667, 0.3333, 0.2204], ["Ga", 0.3333, 0.6667, 0.2204], ["Ga", 0.3333, 0.1667, 0.2204], ["Ga", 0.5, 0.5, 0.2204], ["Ga", 0.6667, 0.8333, 0.2204], ["Ga", 0.5, 0.0, 0.2204], ["Ga", 0.6667, 0.3333, 0.2204], ["Ga", 0.8333, 0.6667, 0.2204], ["Ga", 0.8333, 0.1667, 0.2204], ["N", 0.1667, 0.6667, 0.234], ["N", 0.3333, 1.0, 0.234], ["N", 0.1667, 0.1667, 0.234], ["N", 0.3333, 0.5, 0.234], ["N", 0.5, 0.8333, 0.234], ["N", 0.5, 0.3333, 0.234], ["N", 0.6667, 0.6667, 0.234], ["N", 0.8333, 1.0, 0.234], ["N", 0.6667, 0.1667, 0.234], ["N", 0.8333, 0.5, 0.234], ["N", 0.0, 0.8333, 0.234], ["N", 1.0, 0.3333, 0.234], ["H", 0.3333, 1.0, 0.2556], ["H", 0.1667, 0.1667, 0.2556], ["H", 0.3333, 0.5, 0.2556], ["H", 0.5, 0.8333, 0.2556], ["H", 0.6667, 0.6667, 0.2556], ["H", 0.6667, 0.1667, 0.2556], ["H", 0.8333, 0.5, 0.2556], ["H", 0.0, 0.8333, 0.2556], ["H", 1.0, 0.3333, 0.2556], ["O", 0.5533, 0.2796, 0.7302], ["Mg", 0.0009, 0.8212, 0.9418], ["O", 0.4325, 0.0756, 0.8817], ["O", 0.1789, 0.2919, 0.96], ["Mg", 0.3585, 0.3811, 0.9234], ["O", 0.6719, 0.9089, 0.9607], ["Mg", 0.5304, 0.8775, 0.8202], ["N", 0.8434, 0.4583, 0.7421], ["N", 0.6028, 0.7247, 0.8825], ["Si", 0.0635, 0.1991, 0.7671], ["N", 0.6874, 0.3696, 0.9606], ["Mg", 0.7187, 0.9981, 0.7528], ["O", 0.6817, 0.2592, 0.776], ["O", 0.6403, 0.8091, 0.7425], ["O", 0.8659, 0.0845, 0.6933], ["N", 0.8141, 0.6618, 0.6358], ["Mg", 0.7325, 0.731, 0.7634], ["N", 0.1881, 0.2602, 0.7401], ["O", 0.2519, 0.3942, 0.8227], ["Mg", 0.0486, 0.1058, 0.713], ["O", 0.6401, 0.493, 0.9138], ["Mg", 0.3748, 0.5579, 0.8], ["Si", 0.6609, 0.1548, 0.8011], ["O", 0.298, 0.6389, 0.6322], ["O", 0.7621, 0.6601, 0.8379], ["Mg", 0.2658, 0.0137, 0.9055], ["Mg", 0.8157, 0.4987, 0.6553], ["Mg", 0.5729, 0.6706, 0.7132], ["O", 0.1269, 0.9855, 0.7372], ["Si", 0.319, 0.8306, 0.9488], ["N", 0.2041, 0.1616, 0.9129], ["O", 0.515, 0.0436, 0.6324], ["Si", 0.8431, 0.8274, 0.828], ["Si", 0.8479, 0.387, 0.8848], ["O", 0.0959, 0.1464, 0.7971], ["Mg", 0.509, 0.2358, 0.851], ["O", 0.1943, 0.7647, 0.8527], ["Si", 0.6752, 0.6817, 0.6458], ["O", 0.8335, 0.0129, 0.8806], ["O", 0.7986, 0.2301, 0.8209], ["O", 0.7249, 0.8763, 0.8342], ["Mg", 0.8373, 0.9343, 0.6678], ["O", 0.0809, 0.1944, 0.8525], ["O", 0.3476, 0.898, 0.7492], ["O", 0.9732, 0.8881, 0.8494], ["O", 0.9801, 0.8926, 0.6899], ["Si", 0.2779, 0.6176, 0.7018], ["N", 0.8992, 0.74, 0.7401], ["O", 0.1881, 0.1744, 0.6824], ["Si", 0.2151, 0.4239, 0.7465], ["Si", 0.1728, 0.1462, 0.9478], ["Mg", 0.0274, 0.5174, 0.771], ["O", 0.3833, 0.5652, 0.6917], ["Si", 0.8003, 0.576, 0.727], ["Si", 0.639, 0.0237, 0.9483], ["O", 0.6848, 0.3196, 0.6352], ["Si", 0.2662, 0.8254, 0.7792], ["Si", 0.6954, 0.2957, 0.7426], ["Mg", 0.4912, 0.412, 0.7604], ["O", 0.3359, 0.4764, 0.8911], ["Mg", 0.3612, 0.8205, 0.8768], ["O", 0.8712, 0.8299, 0.7948], ["Si", 0.1929, 0.2276, 0.8257], ["O", 0.6911, 0.8284, 0.6322], ["N", 0.3169, 0.1827, 0.8305], ["O", 0.6367, 0.0069, 0.7898], ["O", 0.0287, 0.0021, 0.9602], ["Mg", 0.0251, 0.7534, 0.8682], ["O", 0.6428, 0.5535, 0.7349], ["O", 0.6586, 0.4025, 0.8265], ["O", 0.0808, 0.3613, 0.7717], ["O", 0.3171, 0.8512, 0.9156], ["O", 0.7729, 0.1792, 0.9607], ["O", 0.35, 0.02, 0.6991], ["Si", 0.4477, 0.5951, 0.8695], ["O", 0.9734, 0.3718, 0.8686], ["O", 0.3303, 0.7022, 0.9615], ["O", 0.9101, 0.3384, 0.6856], ["O", 0.1034, 0.7206, 0.7728], ["O", 0.4776, 0.98, 0.9619], ["O", 0.1565, 0.5902, 0.6768], ["O", 0.3695, 0.788, 0.7023], ["Mg", 0.0316, 0.0352, 0.8824], ["O", 0.6268, 0.0538, 0.9159], ["Mg", 0.3414, 0.0114, 0.6567], ["N", 0.013, 0.0129, 0.6376], ["O", 0.8116, 0.6555, 0.9584], ["Mg", 0.8628, 0.4287, 0.8321], ["O", 0.8713, 0.5398, 0.8729], ["O", 0.8124, 0.1746, 0.6321], ["O", 0.8448, 0.5658, 0.6936], ["N", 0.3421, 0.6396, 0.8503], ["O", 0.5191, 0.4894, 0.9598], ["O", 0.012, 0.5145, 0.6334], ["O", 0.9214, 0.0814, 0.7534], ["Mg", 0.0405, 0.866, 0.7742], ["Si", 0.1666, 0.6538, 0.6446], ["Si", 0.2208, 0.6663, 0.8301], ["O", 0.0574, 0.8666, 0.9025], ["O", 0.181, 0.834, 0.9618], ["Si", 0.3022, 0.8767, 0.7157], ["O", 0.3083, 0.1459, 0.9628], ["O", 0.3881, 0.2118, 0.7736], ["O", 0.2509, 0.9557, 0.7941], ["O", 0.5239, 0.5465, 0.6344], ["Si", 0.0272, 0.8449, 0.7183], ["N", 0.1754, 0.8097, 0.6388], ["Si", 0.6673, 0.1664, 0.6438], ["Mg", 0.9921, 0.5142, 0.7083], ["O", 0.5128, 0.5002, 0.852], ["O", 0.9709, 0.4522, 0.9657], ["N", 0.1712, 0.5311, 0.729], ["Si", 0.7981, 0.1827, 0.697], ["Si", 0.5878, 0.0895, 0.8838], ["Si", 0.3622, 0.1227, 0.8021], ["N", 0.6955, 0.2536, 0.8732], ["Mg", 0.1717, 0.4079, 0.8622], ["Mg", 0.0044, 0.8293, 0.6522], ["Mg", 0.3313, 0.1504, 0.7311], ["Si", 0.6665, 0.5036, 0.947], ["Si", 0.6825, 0.8888, 0.8696], ["O", 0.7367, 0.1759, 0.7291], ["O", 0.371, 0.5092, 0.7601], ["O", 0.6593, 0.1345, 0.6772], ["Si", 0.8249, 0.3517, 0.9507], ["O", 0.6837, 0.7244, 0.6786], ["O", 0.066, 0.5438, 0.8183], ["O", 0.5698, 0.5587, 0.7957], ["O", 0.5058, 0.1171, 0.8153], ["N", 0.3335, 0.7509, 0.8014], ["Si", 0.6197, 0.5231, 0.8252], ["N", 0.171, 0.3172, 0.6368], ["O", 0.3017, 0.1482, 0.6352], ["O", 0.1303, 0.7775, 0.7106], ["Mg", 0.7022, 0.5987, 0.8802], ["Mg", 0.8832, 0.1755, 0.853], ["Mg", 0.999, 0.3269, 0.6502], ["O", 0.8662, 0.3781, 0.9182], ["Si", 0.1633, 0.1618, 0.649], ["Mg", 0.3424, 0.4951, 0.6525], ["N", 0.569, 0.9508, 0.8632]]}, "structure_after_r2scan": {"lattice_angstrom": [[9.567, 5.524, 0.0], [-9.567, 5.524, 0.0], [0.0, 0.0, 47.14]], "sites_fractional": [["Ga", 0.0013, 0.5013, 0.5929], ["Ga", 0.1682, 0.8315, 0.5975], ["Ga", 0.0011, 0.0012, 0.598], ["Ga", 0.1701, 0.3303, 0.5964], ["Ga", 0.3341, 0.6648, 0.5931], ["Ga", 0.3292, 0.1644, 0.5957], ["Ga", 0.5056, 0.5055, 0.5947], ["Ga", 0.6721, 0.8357, 0.5939], ["Ga", 0.4998, 0.0017, 0.5935], ["Ga", 0.6688, 0.3339, 0.5948], ["Ga", 0.8339, 0.6681, 0.5961], ["Ga", 0.8341, 0.1658, 0.5925], ["N", 0.1682, 0.6677, 0.5806], ["N", 0.3321, 0.9989, 0.582], ["N", 0.1668, 0.1654, 0.5808], ["N", 0.3362, 0.4988, 0.5814], ["N", 0.5018, 0.8348, 0.5822], ["N", 0.5007, 0.3335, 0.5833], ["N", 0.669, 0.6679, 0.5801], ["N", 0.8367, 0.0018, 0.581], ["N", 0.6671, 0.168, 0.5804], ["N", 0.8334, 0.4997, 0.5816], ["N", 0.003, 0.8337, 0.5826], ["N", 0.003, 0.3344, 0.5817], ["Ga", 0.1668, 0.6679, 0.5397], ["Ga", 0.3319, 0.9994, 0.5405], ["Ga", 0.166, 0.166, 0.5404], ["Ga", 0.3334, 0.4989, 0.5401], ["Ga", 0.5007, 0.8336, 0.5401], ["Ga", 0.4995, 0.3331, 0.5407], ["Ga", 0.6673, 0.6667, 0.5397], ["Ga", 0.8349, 1.0, 0.54], ["Ga", 0.6667, 0.1671, 0.5394], ["Ga", 0.8331, 0.5006, 0.5401], ["Ga", 0.0008, 0.834, 0.5413], ["Ga", 0.0014, 0.3337, 0.5401], ["N", 0.0, 0.5, 0.5265], ["N", 0.1667, 0.8333, 0.5265], ["N", 0.0, 0.0, 0.5265], ["N", 0.1667, 0.3333, 0.5265], ["N", 0.3333, 0.6667, 0.5265], ["N", 0.3333, 0.1667, 0.5265], ["N", 0.5, 0.5, 0.5265], ["N", 0.6667, 0.8333, 0.5265], ["N", 0.5, 0.0, 0.5265], ["N", 0.6667, 0.3333, 0.5265], ["N", 0.8333, 0.6667, 0.5265], ["N", 0.8333, 0.1667, 0.5265], ["Ga", 0.0, 0.5, 0.485], ["Ga", 0.1667, 0.8333, 0.485], ["Ga", 0.0, 0.0, 0.485], ["Ga", 0.1667, 0.3333, 0.485], ["Ga", 0.3333, 0.6667, 0.485], ["Ga", 0.3333, 0.1667, 0.485], ["Ga", 0.5, 0.5, 0.485], ["Ga", 0.6667, 0.8333, 0.485], ["Ga", 0.5, 0.0, 0.485], ["Ga", 0.6667, 0.3333, 0.485], ["Ga", 0.8333, 0.6667, 0.485], ["Ga", 0.8333, 0.1667, 0.485], ["N", 0.1667, 0.6667, 0.4714], ["N", 0.3333, 1.0, 0.4714], ["N", 0.1667, 0.1667, 0.4714], ["N", 0.3333, 0.5, 0.4714], ["N", 0.5, 0.8333, 0.4714], ["N", 0.5, 0.3333, 0.4714], ["N", 0.6667, 0.6667, 0.4714], ["N", 0.8333, 1.0, 0.4714], ["N", 0.6667, 0.1667, 0.4714], ["N", 0.8333, 0.5, 0.4714], ["N", 0.0, 0.8333, 0.4714], ["N", 1.0, 0.3333, 0.4714], ["Ga", 0.1667, 0.6667, 0.4299], ["Ga", 0.3333, 1.0, 0.4299], ["Ga", 0.1667, 0.1667, 0.4299], ["Ga", 0.3333, 0.5, 0.4299], ["Ga", 0.5, 0.8333, 0.4299], ["Ga", 0.5, 0.3333, 0.4299], ["Ga", 0.6667, 0.6667, 0.4299], ["Ga", 0.8333, 1.0, 0.4299], ["Ga", 0.6667, 0.1667, 0.4299], ["Ga", 0.8333, 0.5, 0.4299], ["Ga", 0.0, 0.8333, 0.4299], ["Ga", 1.0, 0.3333, 0.4299], ["N", 0.0, 0.5, 0.4163], ["N", 0.1667, 0.8333, 0.4163], ["N", 0.0, 0.0, 0.4163], ["N", 0.1667, 0.3333, 0.4163], ["N", 0.3333, 0.6667, 0.4163], ["N", 0.3333, 0.1667, 0.4163], ["N", 0.5, 0.5, 0.4163], ["N", 0.6667, 0.8333, 0.4163], ["N", 0.5, 0.0, 0.4163], ["N", 0.6667, 0.3333, 0.4163], ["N", 0.8333, 0.6667, 0.4163], ["N", 0.8333, 0.1667, 0.4163], ["Ga", 0.0, 0.5, 0.3748], ["Ga", 0.1667, 0.8333, 0.3748], ["Ga", 0.0, 0.0, 0.3748], ["Ga", 0.1667, 0.3333, 0.3748], ["Ga", 0.3333, 0.6667, 0.3748], ["Ga", 0.3333, 0.1667, 0.3748], ["Ga", 0.5, 0.5, 0.3748], ["Ga", 0.6667, 0.8333, 0.3748], ["Ga", 0.5, 0.0, 0.3748], ["Ga", 0.6667, 0.3333, 0.3748], ["Ga", 0.8333, 0.6667, 0.3748], ["Ga", 0.8333, 0.1667, 0.3748], ["N", 0.1667, 0.6667, 0.3612], ["N", 0.3333, 1.0, 0.3612], ["N", 0.1667, 0.1667, 0.3612], ["N", 0.3333, 0.5, 0.3612], ["N", 0.5, 0.8333, 0.3612], ["N", 0.5, 0.3333, 0.3612], ["N", 0.6667, 0.6667, 0.3612], ["N", 0.8333, 1.0, 0.3612], ["N", 0.6667, 0.1667, 0.3612], ["N", 0.8333, 0.5, 0.3612], ["N", 0.0, 0.8333, 0.3612], ["N", 1.0, 0.3333, 0.3612], ["H", 0.3333, 1.0, 0.3396], ["H", 0.1667, 0.1667, 0.3396], ["H", 0.3333, 0.5, 0.3396], ["H", 0.5, 0.8333, 0.3396], ["H", 0.6667, 0.6667, 0.3396], ["H", 0.6667, 0.1667, 0.3396], ["H", 0.8333, 0.5, 0.3396], ["H", 0.0, 0.8333, 0.3396], ["H", 1.0, 0.3333, 0.3396], ["Ga", 0.9976, 0.4978, 0.0028], ["Ga", 0.1667, 0.8324, 0.0013], ["Ga", 0.0047, 0.0025, 0.9989], ["Ga", 0.1642, 0.3259, 0.9982], ["Ga", 0.3313, 0.6668, 0.9997], ["Ga", 0.3326, 0.1672, 0.0012], ["Ga", 0.4983, 0.499, 0.9992], ["Ga", 0.6657, 0.8415, 0.998], ["Ga", 0.4952, 0.9985, 0.0032], ["Ga", 0.6636, 0.3364, 0.9998], ["Ga", 0.8286, 0.6637, 0.9988], ["Ga", 0.8318, 0.169, 0.0015], ["N", 0.1651, 0.6653, 0.0144], ["N", 0.3309, 0.999, 0.0148], ["N", 0.1652, 0.1642, 0.0151], ["N", 0.3305, 0.4984, 0.0117], ["N", 0.4991, 0.8328, 0.0143], ["N", 0.4991, 0.3345, 0.0143], ["N", 0.6655, 0.6728, 0.0118], ["N", 0.8364, 0.0028, 0.0124], ["N", 0.6634, 0.1676, 0.014], ["N", 0.8311, 0.5025, 0.0148], ["N", 0.9967, 0.8305, 0.0121], ["N", 0.0008, 0.3294, 0.0143], ["Ga", 0.1669, 0.6666, 0.0554], ["Ga", 0.3328, 0.0003, 0.0558], ["Ga", 0.1662, 0.1665, 0.0553], ["Ga", 0.3326, 0.4992, 0.0541], ["Ga", 0.5002, 0.8326, 0.0553], ["Ga", 0.5001, 0.3336, 0.0551], ["Ga", 0.6666, 0.6678, 0.054], ["Ga", 0.8342, 0.0001, 0.0545], ["Ga", 0.6663, 0.1676, 0.0555], ["Ga", 0.8327, 0.5008, 0.0554], ["Ga", 0.999, 0.8327, 0.0544], ["Ga", 0.001, 0.3323, 0.0553], ["N", 0.0, 0.5, 0.0687], ["N", 0.1667, 0.8333, 0.0687], ["N", 0.0, 0.0, 0.0687], ["N", 0.1667, 0.3333, 0.0687], ["N", 0.3333, 0.6667, 0.0687], ["N", 0.3333, 0.1667, 0.0687], ["N", 0.5, 0.5, 0.0687], ["N", 0.6667, 0.8333, 0.0687], ["N", 0.5, 0.0, 0.0687], ["N", 0.6667, 0.3333, 0.0687], ["N", 0.8333, 0.6667, 0.0687], ["N", 0.8333, 0.1667, 0.0687], ["Ga", 0.0, 0.5, 0.1102], ["Ga", 0.1667, 0.8333, 0.1102], ["Ga", 0.0, 0.0, 0.1102], ["Ga", 0.1667, 0.3333, 0.1102], ["Ga", 0.3333, 0.6667, 0.1102], ["Ga", 0.3333, 0.1667, 0.1102], ["Ga", 0.5, 0.5, 0.1102], ["Ga", 0.6667, 0.8333, 0.1102], ["Ga", 0.5, 0.0, 0.1102], ["Ga", 0.6667, 0.3333, 0.1102], ["Ga", 0.8333, 0.6667, 0.1102], ["Ga", 0.8333, 0.1667, 0.1102], ["N", 0.1667, 0.6667, 0.1238], ["N", 0.3333, 1.0, 0.1238], ["N", 0.1667, 0.1667, 0.1238], ["N", 0.3333, 0.5, 0.1238], ["N", 0.5, 0.8333, 0.1238], ["N", 0.5, 0.3333, 0.1238], ["N", 0.6667, 0.6667, 0.1238], ["N", 0.8333, 1.0, 0.1238], ["N", 0.6667, 0.1667, 0.1238], ["N", 0.8333, 0.5, 0.1238], ["N", 0.0, 0.8333, 0.1238], ["N", 1.0, 0.3333, 0.1238], ["Ga", 0.1667, 0.6667, 0.1653], ["Ga", 0.3333, 1.0, 0.1653], ["Ga", 0.1667, 0.1667, 0.1653], ["Ga", 0.3333, 0.5, 0.1653], ["Ga", 0.5, 0.8333, 0.1653], ["Ga", 0.5, 0.3333, 0.1653], ["Ga", 0.6667, 0.6667, 0.1653], ["Ga", 0.8333, 1.0, 0.1653], ["Ga", 0.6667, 0.1667, 0.1653], ["Ga", 0.8333, 0.5, 0.1653], ["Ga", 0.0, 0.8333, 0.1653], ["Ga", 1.0, 0.3333, 0.1653], ["N", 0.0, 0.5, 0.1789], ["N", 0.1667, 0.8333, 0.1789], ["N", 0.0, 0.0, 0.1789], ["N", 0.1667, 0.3333, 0.1789], ["N", 0.3333, 0.6667, 0.1789], ["N", 0.3333, 0.1667, 0.1789], ["N", 0.5, 0.5, 0.1789], ["N", 0.6667, 0.8333, 0.1789], ["N", 0.5, 0.0, 0.1789], ["N", 0.6667, 0.3333, 0.1789], ["N", 0.8333, 0.6667, 0.1789], ["N", 0.8333, 0.1667, 0.1789], ["Ga", 0.0, 0.5, 0.2204], ["Ga", 0.1667, 0.8333, 0.2204], ["Ga", 0.0, 0.0, 0.2204], ["Ga", 0.1667, 0.3333, 0.2204], ["Ga", 0.3333, 0.6667, 0.2204], ["Ga", 0.3333, 0.1667, 0.2204], ["Ga", 0.5, 0.5, 0.2204], ["Ga", 0.6667, 0.8333, 0.2204], ["Ga", 0.5, 0.0, 0.2204], ["Ga", 0.6667, 0.3333, 0.2204], ["Ga", 0.8333, 0.6667, 0.2204], ["Ga", 0.8333, 0.1667, 0.2204], ["N", 0.1667, 0.6667, 0.234], ["N", 0.3333, 1.0, 0.234], ["N", 0.1667, 0.1667, 0.234], ["N", 0.3333, 0.5, 0.234], ["N", 0.5, 0.8333, 0.234], ["N", 0.5, 0.3333, 0.234], ["N", 0.6667, 0.6667, 0.234], ["N", 0.8333, 1.0, 0.234], ["N", 0.6667, 0.1667, 0.234], ["N", 0.8333, 0.5, 0.234], ["N", 0.0, 0.8333, 0.234], ["N", 1.0, 0.3333, 0.234], ["H", 0.3333, 1.0, 0.2556], ["H", 0.1667, 0.1667, 0.2556], ["H", 0.3333, 0.5, 0.2556], ["H", 0.5, 0.8333, 0.2556], ["H", 0.6667, 0.6667, 0.2556], ["H", 0.6667, 0.1667, 0.2556], ["H", 0.8333, 0.5, 0.2556], ["H", 0.0, 0.8333, 0.2556], ["H", 1.0, 0.3333, 0.2556], ["O", 0.5658, 0.2813, 0.7311], ["Mg", 0.0074, 0.8226, 0.9406], ["O", 0.4393, 0.0679, 0.881], ["O", 0.1602, 0.2803, 0.9608], ["Mg", 0.3926, 0.3735, 0.9163], ["O", 0.6751, 0.9085, 0.961], ["Mg", 0.5443, 0.8784, 0.8206], ["N", 0.8554, 0.4616, 0.7423], ["N", 0.6177, 0.7259, 0.8824], ["Si", 0.0804, 0.2036, 0.7672], ["N", 0.6909, 0.3682, 0.96], ["Mg", 0.7343, 0.001, 0.7535], ["O", 0.6979, 0.2621, 0.7766], ["O", 0.6538, 0.8127, 0.7426], ["O", 0.8723, 0.0869, 0.6932], ["N", 0.8153, 0.6599, 0.6358], ["Mg", 0.7442, 0.7327, 0.7636], ["N", 0.205, 0.2644, 0.7402], ["O", 0.2683, 0.3974, 0.8223], ["Mg", 0.0577, 0.1087, 0.7137], ["O", 0.6247, 0.4812, 0.914], ["Mg", 0.3907, 0.5621, 0.7999], ["Si", 0.6725, 0.1548, 0.8015], ["O", 0.2998, 0.6369, 0.632], ["O", 0.7814, 0.6649, 0.8378], ["Mg", 0.2747, 0.0123, 0.905], ["Mg", 0.8187, 0.4979, 0.6561], ["Mg", 0.581, 0.6708, 0.714], ["O", 0.1383, 0.9879, 0.7372], ["Si", 0.3239, 0.8298, 0.9486], ["N", 0.2185, 0.1642, 0.9127], ["O", 0.5178, 0.0447, 0.6327], ["Si", 0.8587, 0.832, 0.828], ["Si", 0.8546, 0.3891, 0.8851], ["O", 0.1112, 0.1491, 0.7971], ["Mg", 0.5228, 0.2394, 0.8507], ["O", 0.2055, 0.7646, 0.8525], ["Si", 0.6774, 0.6812, 0.646], ["O", 0.8477, 0.0149, 0.8812], ["O", 0.8088, 0.2268, 0.8217], ["O", 0.7404, 0.8796, 0.8345], ["Mg", 0.8423, 0.9325, 0.669], ["O", 0.094, 0.1998, 0.8523], ["O", 0.3586, 0.9036, 0.7487], ["O", 0.9909, 0.8955, 0.8488], ["O", 0.9883, 0.8952, 0.6903], ["Si", 0.2868, 0.6204, 0.702], ["N", 0.9105, 0.7421, 0.7404], ["O", 0.1886, 0.1778, 0.6818], ["Si", 0.2305, 0.4275, 0.7466], ["Si", 0.1805, 0.1528, 0.9473], ["Mg", 0.045, 0.522, 0.7708], ["O", 0.3912, 0.5674, 0.6916], ["Si", 0.812, 0.5788, 0.7272], ["Si", 0.6441, 0.024, 0.9482], ["O", 0.6879, 0.3196, 0.6354], ["Si", 0.2793, 0.83, 0.779], ["Si", 0.7089, 0.2992, 0.7434], ["Mg", 0.5055, 0.4146, 0.7607], ["O", 0.349, 0.4756, 0.8889], ["Mg", 0.3754, 0.8301, 0.8761], ["O", 0.8842, 0.8346, 0.7947], ["Si", 0.2073, 0.2307, 0.8257], ["O", 0.6927, 0.827, 0.6322], ["N", 0.3287, 0.1829, 0.8314], ["O", 0.6486, 0.0077, 0.7899], ["O", 0.039, 0.0011, 0.9598], ["Mg", 0.0361, 0.7555, 0.8678], ["O", 0.6539, 0.5548, 0.7345], ["O", 0.6793, 0.4073, 0.826], ["O", 0.0973, 0.3648, 0.7719], ["O", 0.3231, 0.8487, 0.9155], ["O", 0.7769, 0.1792, 0.9612], ["O", 0.3591, 0.0236, 0.6988], ["Si", 0.4639, 0.5986, 0.8684], ["O", 0.9782, 0.3751, 0.8677], ["O", 0.334, 0.7019, 0.9618], ["O", 0.9135, 0.3396, 0.6855], ["O", 0.1166, 0.724, 0.7727], ["O", 0.4818, 0.98, 0.9617], ["O", 0.1634, 0.59, 0.6769], ["O", 0.3779, 0.7908, 0.7018], ["Mg", 0.0457, 0.0395, 0.8819], ["O", 0.6348, 0.0548, 0.916], ["Mg", 0.3431, 0.0119, 0.657], ["N", 0.0141, 0.0103, 0.6376], ["O", 0.814, 0.6536, 0.9575], ["Mg", 0.8806, 0.4268, 0.8315], ["O", 0.8783, 0.5451, 0.8758], ["O", 0.8142, 0.1746, 0.6321], ["O", 0.8575, 0.5707, 0.6937], ["N", 0.3622, 0.6476, 0.8491], ["O", 0.5261, 0.4918, 0.961], ["O", 0.0153, 0.5147, 0.6336], ["O", 0.9375, 0.0878, 0.7531], ["Mg", 0.0524, 0.8677, 0.7743], ["Si", 0.1702, 0.653, 0.645], ["Si", 0.2373, 0.6713, 0.8295], ["O", 0.0672, 0.8686, 0.902], ["O", 0.1871, 0.8354, 0.9617], ["Si", 0.3116, 0.8803, 0.7155], ["O", 0.3174, 0.1592, 0.9633], ["O", 0.4027, 0.2159, 0.7746], ["O", 0.2633, 0.959, 0.794], ["O", 0.5253, 0.5463, 0.6344], ["Si", 0.0372, 0.8472, 0.7186], ["N", 0.1788, 0.809, 0.6387], ["Si", 0.6701, 0.1665, 0.6444], ["Mg", 0.0014, 0.5147, 0.7087], ["O", 0.5315, 0.5027, 0.8515], ["O", 0.9736, 0.4545, 0.9658], ["N", 0.1823, 0.5327, 0.7292], ["Si", 0.8037, 0.184, 0.6973], ["Si", 0.5983, 0.0913, 0.8836], ["Si", 0.3742, 0.1244, 0.8028], ["N", 0.6988, 0.2589, 0.8743], ["Mg", 0.1839, 0.414, 0.861], ["Mg", 0.0067, 0.8265, 0.6529], ["Mg", 0.3444, 0.1516, 0.7331], ["Si", 0.6669, 0.5013, 0.9471], ["Si", 0.6971, 0.8905, 0.8698], ["O", 0.7475, 0.1781, 0.7296], ["O", 0.3872, 0.5155, 0.7597], ["O", 0.664, 0.1351, 0.6776], ["Si", 0.8298, 0.3511, 0.9504], ["O", 0.6886, 0.7244, 0.6787], ["O", 0.0833, 0.545, 0.818], ["O", 0.5884, 0.5634, 0.7956], ["O", 0.5183, 0.1193, 0.8155], ["N", 0.3481, 0.7565, 0.8008], ["Si", 0.6398, 0.5275, 0.8249], ["N", 0.173, 0.3165, 0.6363], ["O", 0.3021, 0.1469, 0.6349], ["O", 0.1403, 0.7806, 0.7102], ["Mg", 0.7132, 0.597, 0.8808], ["Mg", 0.8968, 0.1748, 0.853], ["Mg", 0.0024, 0.3256, 0.6508], ["O", 0.875, 0.3724, 0.9182], ["Si", 0.1636, 0.1608, 0.6487], ["Mg", 0.3444, 0.4922, 0.6532], ["N", 0.5864, 0.9554, 0.8634]]}, "definitions": "The barrier for holes is the channel's valence edge less the insulator's, and that for electrons is the insulator's conduction edge less the channel's. By our own rule, the glass's valence edge passes over one filled level for every 20 anions, which in oxides usually puts it 0.2 to 0.7 eV under the highest, and with nitrogen can put it further. Its conduction edge passes over up to as many empty levels that are spread over fewer than ten atoms.", "run_times": ["r²SCAN and HSE06 on the channel's crystal (4 atoms): 11 s on 16 vCPUs (Intel Xeon).", "melt, quench and vibrations of the glass with PET-MAD, 6 runs (123 atoms): 3,328 to 4,312 s each on 4 vCPUs (AMD EPYC).", "r²SCAN relaxation of the glass in the DFT code, 6 runs (123 atoms): 94 to 360 s each on 16 vCPUs (AMD EPYC, Intel Xeon).", "levels of the glass in the DFT code, once with HSE06 and twice with dielectric-dependent PBE0, 6 runs (123 atoms): 238 to 524 s each on 16 vCPUs (AMD EPYC, Intel Xeon).", "melt and quench of the insulator on the channel with PET-MAD, 10 runs (309 atoms): 754 to 1,871 s each on 16 vCPUs (AMD EPYC, Intel Xeon).", "r²SCAN relaxation of the stack in the DFT code, 10 runs (399 atoms): 412 to 1,159 s each on 16 vCPUs (AMD EPYC, Intel Xeon)."]}